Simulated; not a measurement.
{"material": "amorphous SiO₂/largely crystalline HfO₂ with an oxide layer of 50% In and 50% Nd", "family": "dipole layers between amorphous silica and largely crystalline hafnia", "design": {"dopant": "Nd", "codopant": "In", "share": 50}, "added_cations_1e14_per_cm2": {"In": 3.63, "Nd": 3.63}, "method": "Learned potentials made this structure. NEP89 quenched the two films, and PET-MAD relaxed them, and then, with every mass set to 25 u, melted the middle of the stack at 5000 K, held it at 3200 K for 4.5 ps, cooled it to 1400 K in 9 ps and then to 100 K, and relaxed it. r²SCAN in our DFT code at 500 eV (PAW, Γ point, dipole correction) then relaxed it for up to 12 steps, towards 0.12 eV/Å. Atoms tagged 0 stayed where the potentials put them, and those tagged 2 moved as one body. The undoped stacks' and crystalline oxides' values were calculated beforehand in our DFT code, with the same PAW files. A threshold shift is the vacuum step of a blank, which is the same stack with a layer of HfO₂, less this stack's. The learned potential is poor for open 4f shells, so it melted La in place of Nd, and only the DFT relaxation tells the two apart. There Nd is trivalent, with its 4f electrons held in the core, so their levels are left out of the gap.", "check_against_measurements": "This method missed its check: for six elements, differences between mean shifts were 0.32 V off, where 0.25 was allowed and predicting no change gives 0.44. That supports a large change's direction, and not its size. The other quantities are unchecked. No measured shift was compared for In. No measured shift was compared for Nd.", "limits": "There is no silicon channel, gate metal or fixed charge, and the layer was put at the interface by hand. The potentials have no explicit long-range electrostatics. PET-MAD's energies favour large dipoles more than r²SCAN's do, so it probably exaggerates differences between layers. The slab's free faces can set its gap. The melt's height is fixed by an assumed volume for each oxide, which the added thickness mostly repeats.", "note": "This is one small glass. Its step scatters from glass to glass by 0.6 to 1.2 V, depending on the layer, so only the mean of many is a prediction. A state's shares are as our DFT code divides it among the atoms, and another division would give other shares.", "caution": "Some of these results are doubtful; see the notes after them.", "zero_of_the_shifts": "The blank only adds HfO₂ to HfO₂, which should shift nothing, yet its vacuum step lies 0.26 ± 0.05 V from that of the stack with no layer, for an unknown cause. So the zero of these shifts is unsure by about that much, and those from the blank were mostly more negative than the measured ones.", "threshold_shift_of_all_cells_V": {"mean": -0.443, "standard_error": 0.072, "cells": 127, "mean_from_the_stack_with_no_layer": -0.181}, "r2SCAN": {"vacuum_step_hafnia_less_silica_eV": -0.048, "slab_gap_eV": 2.779, "highest_filled_state_shares": {"O": 0.95, "Si": 0.0, "Hf": 0.05, "Nd": 0.0, "In": 0.0}, "lowest_empty_state_shares": {"O": 0.57, "Si": 0.04, "Hf": 0.04, "Nd": 0.04, "In": 0.32}, "threshold_shift_V": -1.57, "largest_force_left_eV_per_angstrom": 0.067, "dopants": {"In": {"effective_coordination_number": 4.21, "oxygen_bond_angstrom": 2.089, "share_of_its_oxygens_on_Si": 0.47, "share_of_its_oxygens_on_Hf": 0.67}, "Nd": {"effective_coordination_number": 5.4, "oxygen_bond_angstrom": 2.404, "share_of_its_oxygens_on_Si": 0.27, "share_of_its_oxygens_on_Hf": 0.82}}, "Si_O_Si_bridges": 40, "oxygens_on_one_Si": 16, "O_O_bonds": 0}, "structure_from_the_learned_potentials": {"cell_angstrom": [10.5, 10.5, 30.0], "elements": "O O O O O O Si Si O Si Si O Si Si O O O Si O O O O O Si O Si O O O O O O Si O O Si Si Si O Si O O O O Si O O O Si O O Si Si Si O Si O O O Si O Si O O O Si O O O Si O O O Hf O Hf O O Hf O O O O O Hf Hf O O O O O O Hf O Hf O O O O Hf O O O O O O Hf Hf Hf Hf O O Hf O O O Hf Hf O O O Hf O O O Hf Hf Hf O Hf O O O Hf Hf O O Hf O O O O O Hf O O O O O Nd O Nd In Nd In O O O Nd O O In In O", "tags": "01001011010111000000111110000110010111011001010100001110001000111111111121122112221212221211211211112221111212112222212221212222212112111211211111111111111111111111", "positions_angstrom": [[6.141, 8.973, 7.727], [2.06, 3.432, 11.051], [9.391, 1.949, 9.487], [10.166, 5.298, 6.681], [0.854, 7.749, 10.337], [6.963, 2.756, 8.84], [8.338, 3.198, 9.585], [1.029, 9.241, 19.406], [1.742, 6.793, 5.909], [4.435, 8.728, 10.899], [8.683, 5.002, 7.287], [8.969, 0.484, 11.545], [9.076, 9.953, 12.788], [2.646, 8.322, 13.337], [5.403, 3.307, 6.882], [3.148, 7.397, 8.086], [1.824, 9.548, 8.41], [3.17, 6.574, 6.681], [3.683, 3.306, 8.86], [4.172, 9.455, 9.476], [5.802, 9.205, 11.646], [6.821, 7.14, 13.916], [8.121, 8.771, 17.236], [3.604, 3.378, 10.514], [4.506, 7.164, 10.606], [0.199, 6.823, 6.431], [8.494, 9.266, 7.003], [4.538, 7.1, 5.953], [6.724, 8.22, 5.432], [4.284, 2.183, 11.396], [4.402, 4.681, 11.05], [7.877, 6.436, 7.066], [0.592, 8.653, 8.997], [2.005, 4.242, 13.672], [10.077, 9.801, 9.48], [9.044, 0.425, 9.934], [0.136, 7.54, 11.763], [6.131, 9.917, 13.072], [7.638, 0.006, 9.241], [8.729, 3.314, 12.596], [3.515, 7.168, 14.044], [3.407, 5.007, 6.933], [8.854, 4.558, 8.86], [1.146, 1.767, 13.057], [5.357, 8.448, 6.37], [10.315, 8.91, 18.37], [4.016, 9.436, 6.712], [9.406, 8.569, 12.002], [8.147, 7.855, 6.221], [7.968, 3.675, 6.602], [6.979, 1.038, 6.894], [7.304, 10.127, 7.715], [4.783, 2.019, 12.935], [5.308, 5.807, 10.308], [8.436, 5.504, 15.856], [4.506, 4.257, 7.848], [0.11, 7.644, 7.833], [5.345, 5.358, 8.762], [7.665, 9.705, 13.507], [3.329, 9.028, 8.161], [9.567, 7.525, 5.453], [6.842, 2.643, 7.23], [8.02, 3.346, 11.159], [1.97, 7.995, 19.816], [3.236, 8.973, 11.974], [2.896, 0.43, 14.951], [6.832, 5.951, 10.715], [4.522, 6.42, 19.0], [10.302, 3.781, 12.444], [1.358, 3.244, 12.501], [1.223, 7.605, 12.971], [9.833, 6.186, 12.091], [10.375, 3.565, 24.566], [10.366, 1.682, 14.65], [7.952, 7.788, 19.913], [10.373, 10.255, 23.041], [5.124, 9.137, 22.754], [2.75, 2.633, 19.62], [6.019, 7.753, 18.61], [5.123, 6.415, 22.554], [5.124, 3.886, 22.744], [6.872, 3.566, 24.564], [3.374, 0.159, 20.968], [8.623, 9.14, 22.748], [5.293, 0.406, 20.195], [6.874, 5.004, 23.035], [10.376, 6.371, 24.506], [10.371, 1.122, 24.518], [7.278, 10.447, 20.906], [1.623, 9.136, 22.749], [1.625, 1.141, 15.71], [4.965, 8.63, 20.157], [1.623, 7.663, 24.138], [10.479, 2.401, 20.77], [2.71, 1.734, 17.626], [8.624, 3.89, 22.752], [7.185, 6.087, 18.276], [0.711, 2.56, 18.015], [6.482, 9.911, 18.657], [5.267, 7.412, 15.003], [5.131, 1.164, 22.557], [8.624, 6.418, 22.552], [3.371, 8.811, 24.568], [5.199, 5.41, 15.544], [3.289, 3.423, 16.799], [3.838, 0.422, 16.266], [8.481, 5.791, 20.158], [1.624, 2.416, 24.143], [8.432, 9.615, 19.316], [5.123, 7.664, 24.141], [10.098, 3.388, 15.668], [1.825, 0.046, 18.776], [10.376, 5.002, 23.035], [3.374, 6.369, 24.51], [1.628, 6.413, 22.552], [10.372, 8.813, 24.565], [3.374, 10.25, 23.04], [9.242, 2.615, 17.481], [6.873, 6.372, 24.509], [6.874, 8.814, 24.567], [8.625, 1.17, 22.557], [1.597, 1.27, 20.515], [1.626, 3.883, 22.748], [7.24, 2.654, 16.579], [3.375, 3.563, 24.565], [3.375, 5.001, 23.035], [8.623, 7.668, 24.137], [5.125, 2.418, 24.139], [3.376, 1.121, 24.509], [8.397, 2.148, 20.588], [1.62, 1.163, 22.56], [10.289, 7.438, 15.801], [10.194, 5.204, 21.004], [6.874, 10.256, 23.042], [8.838, 6.808, 17.238], [0.163, 10.005, 20.638], [8.645, 3.686, 19.205], [8.624, 2.417, 24.144], [4.652, 1.309, 18.484], [6.83, 4.998, 20.907], [6.878, 1.123, 24.517], [3.339, 5.16, 20.865], [5.261, 9.445, 14.335], [3.637, 7.18, 20.591], [3.591, 1.363, 13.827], [2.371, 9.509, 14.403], [8.057, 4.553, 13.439], [10.103, 10.15, 14.018], [6.357, 2.263, 20.359], [10.372, 5.497, 14.488], [9.381, 0.853, 16.306], [5.138, 4.043, 19.571], [9.949, 9.409, 16.155], [1.11, 4.442, 19.524], [3.649, 4.163, 14.948], [8.672, 2.054, 13.566], [5.404, 8.238, 16.791], [6.027, 1.018, 12.898], [6.131, 0.378, 16.629], [9.96, 5.936, 18.544], [5.22, 3.331, 13.799], [7.788, 6.425, 12.35], [6.907, 4.192, 15.248], [8.75, 1.116, 18.896]]}, "structure_after_r2SCAN": {"cell_angstrom": [10.5, 10.5, 30.0], "elements": "O O O O O O Si Si O Si Si O Si Si O O O Si O O O O O Si O Si O O O O O O Si O O Si Si Si O Si O O O O Si O O O Si O O Si Si Si O Si O O O Si O Si O O O Si O O O Si O O O Hf O Hf O O Hf O O O O O Hf Hf O O O O O O Hf O Hf O O O O Hf O O O O O O Hf Hf Hf Hf O O Hf O O O Hf Hf O O O Hf O O O Hf Hf Hf O Hf O O O Hf Hf O O Hf O O O O O Hf O O O O O Nd O Nd In Nd In O O O Nd O O In In O", "tags": "01001011010111000000111110000110010111011001010100001110001000111111111121122112221212221211211211112221111212112222212221212222212112111211211111111111111111111111", "positions_angstrom": [[6.141, 8.973, 7.727], [2.066, 3.507, 11.008], [9.391, 1.949, 9.487], [10.166, 5.298, 6.681], [0.875, 7.74, 10.322], [6.963, 2.756, 8.84], [8.336, 3.196, 9.589], [1.137, 9.327, 19.277], [1.742, 6.793, 5.909], [4.448, 8.725, 10.899], [8.683, 5.002, 7.287], [9.008, 0.5, 11.53], [9.135, 9.959, 12.758], [2.703, 8.318, 13.337], [5.403, 3.307, 6.882], [3.148, 7.397, 8.086], [1.824, 9.548, 8.41], [3.17, 6.574, 6.681], [3.683, 3.306, 8.86], [4.172, 9.455, 9.476], [5.839, 9.161, 11.628], [7.006, 7.207, 14.008], [8.187, 8.778, 17.169], [3.608, 3.398, 10.503], [4.479, 7.161, 10.591], [0.199, 6.823, 6.431], [8.494, 9.266, 7.003], [4.538, 7.1, 5.953], [6.724, 8.22, 5.432], [4.27, 2.172, 11.333], [4.432, 4.68, 11.051], [7.877, 6.436, 7.066], [0.592, 8.653, 8.997], [1.98, 4.316, 13.614], [10.077, 9.801, 9.48], [9.049, 0.427, 9.929], [0.183, 7.537, 11.769], [6.188, 9.937, 13.025], [7.638, 0.006, 9.241], [8.733, 3.323, 12.574], [3.629, 7.168, 13.982], [3.407, 5.007, 6.933], [8.854, 4.558, 8.86], [1.205, 1.81, 12.98], [5.357, 8.448, 6.37], [10.423, 8.992, 18.247], [4.016, 9.436, 6.712], [9.461, 8.583, 11.962], [8.147, 7.855, 6.221], [7.968, 3.675, 6.602], [6.979, 1.038, 6.894], [7.304, 10.127, 7.715], [4.804, 1.988, 12.857], [5.314, 5.82, 10.309], [8.51, 5.377, 15.873], [4.506, 4.257, 7.848], [0.11, 7.644, 7.833], [5.345, 5.358, 8.762], [7.72, 9.733, 13.457], [3.329, 9.028, 8.161], [9.567, 7.525, 5.453], [6.842, 2.643, 7.23], [7.99, 3.342, 11.15], [2.078, 8.076, 19.667], [3.266, 9.008, 11.976], [2.975, 0.423, 14.909], [6.832, 5.999, 10.722], [4.632, 6.437, 18.959], [10.296, 3.788, 12.362], [1.358, 3.298, 12.45], [1.282, 7.608, 12.958], [9.86, 6.202, 12.11], [10.48, 3.64, 24.49], [10.446, 1.691, 14.592], [8.04, 7.839, 19.831], [10.478, 10.33, 22.964], [5.229, 9.212, 22.677], [2.847, 2.721, 19.521], [6.113, 7.796, 18.571], [5.228, 6.49, 22.478], [5.229, 3.96, 22.668], [6.977, 3.641, 24.487], [3.494, 0.243, 20.88], [8.728, 9.216, 22.671], [5.408, 0.477, 20.113], [6.978, 5.079, 22.958], [10.481, 6.446, 24.429], [10.476, 1.197, 24.441], [7.404, 10.523, 20.823], [1.728, 9.21, 22.672], [1.724, 1.2, 15.618], [5.034, 8.67, 20.098], [1.728, 7.738, 24.061], [10.606, 2.467, 20.65], [2.803, 1.838, 17.523], [8.73, 3.965, 22.675], [7.264, 6.125, 18.213], [0.803, 2.67, 17.889], [6.572, 9.949, 18.608], [5.372, 7.449, 14.987], [5.236, 1.239, 22.48], [8.729, 6.493, 22.475], [3.476, 8.886, 24.491], [5.304, 5.432, 15.428], [3.394, 3.497, 16.664], [3.923, 0.472, 16.211], [8.573, 5.838, 20.082], [1.729, 2.491, 24.066], [8.542, 9.659, 19.234], [5.228, 7.74, 24.064], [10.186, 3.397, 15.554], [1.93, 0.141, 18.672], [10.481, 5.077, 22.958], [3.479, 6.444, 24.433], [1.733, 6.488, 22.475], [10.477, 8.888, 24.488], [3.478, 10.325, 22.963], [9.327, 2.646, 17.412], [6.978, 6.447, 24.432], [6.979, 8.889, 24.49], [8.73, 1.245, 22.48], [1.726, 1.328, 20.443], [1.73, 3.958, 22.671], [7.311, 2.562, 16.485], [3.48, 3.638, 24.488], [3.48, 5.076, 22.958], [8.728, 7.743, 24.06], [5.23, 2.493, 24.062], [3.481, 1.196, 24.432], [8.487, 2.201, 20.518], [1.725, 1.238, 22.483], [10.293, 7.402, 15.677], [10.27, 5.268, 20.938], [6.979, 10.331, 22.965], [8.898, 6.786, 17.155], [0.278, 10.063, 20.526], [8.769, 3.736, 19.114], [8.729, 2.492, 24.067], [4.76, 1.384, 18.397], [6.926, 5.043, 20.829], [6.983, 1.198, 24.44], [3.382, 5.206, 20.784], [5.34, 9.477, 14.307], [3.697, 7.239, 20.5], [3.645, 1.254, 13.707], [2.434, 9.471, 14.444], [8.088, 4.582, 13.407], [10.18, 10.155, 13.961], [6.461, 2.323, 20.266], [10.348, 5.458, 14.423], [9.532, 0.863, 16.255], [5.126, 4.094, 19.638], [9.996, 9.385, 16.082], [1.137, 4.43, 19.476], [3.694, 4.276, 14.814], [8.703, 2.069, 13.546], [5.448, 8.273, 16.765], [6.074, 1.02, 12.76], [6.165, 0.407, 16.623], [10.072, 5.988, 18.458], [5.218, 3.304, 13.719], [7.805, 6.473, 12.354], [6.956, 4.139, 15.217], [8.852, 1.164, 18.82]]}, "notes_on_the_results": {"known_limit": "Where our DFT code holds a lanthanide's 4f shell in the core, it uses pslibrary's PAW files with an added f projector. That projector was set by agreement with VASP, so a repeat in VASP isn't wholly independent. "}, "run_times": ["melt and quench of 2 cells with the learned potential PET-MAD, 64 runs (164 atoms): 2,757 to 4,960 s each on 4 vCPUs (AMD EPYC, Intel Xeon).", "r²SCAN relaxation in our DFT code, 127 runs (164 atoms): 118 to 1,465 s each on 16 vCPUs (AMD EPYC, Intel Xeon).", "HSE06 single point in our DFT code, 4 runs (164 atoms): 840 to 1,235 s each on 16 vCPUs (Intel Xeon)."]}